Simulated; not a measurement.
{"formula": "Ti2InN", "space_group": "P6_3/mmc", "property": "a calculation that gave no result", "of": {"calculation": "a search for hops corrected by DFT", "settings": {"ion": "N", "by": "interstitial", "directions": 3}}, "method": {"name": "a search for hops corrected by DFT, for the crystal as relaxed in r²SCAN", "program": "UPET 0.3.1, and the DFT code"}, "structure": {"cell": {"a": 3.068, "c": 14.036}, "sites": [["Ti", "4f", "1/3", "2/3", 0.5797], ["In", "2c", "1/3", "2/3", 0.25], ["N", "2a", 0, 0, 0]], "relaxed_in": "r²SCAN", "starting_structure": "a calculated one from the Materials Project"}, "ground_state": {"method": "r²SCAN", "program": "dft", "energy_above_hull_meV_per_atom": 0, "magnetic_order": "none"}, "notes_on_the_results": {"notes": ["No barrier is given for interstitial N in all three directions, since one candidate hop's saddle wasn't reached or wasn't sought, and the learned potential's rough energy halfway along it leaves open that this hop gives a lower path. The search ran in the learned potential PET-MAD, in a supercell of 72 atoms that repeats every 9.2 Å, with the crystal's lattice held. The interstitial is neutral, since the crystal is a metal. As the potential relaxes it, without DFT, the interstitial can rest in several forms. Form A is at (0.33, 0.67, 0.14), with 3 Ti at 1.94 Å and 1 In at 2.01 Å. Form B, which is 0.59 eV higher, is at (0.00, 0.00, 0.16), with 3 Ti at 2.04 Å and 3 In at 2.30 Å. Energies are counted from the interstitial's lowest form, and the potential's values, with the same correction for the cell's size, are in brackets. Those, and the lengths of the hops, come from structures that the potential relaxed and DFT didn't. The interstitial's hops calculated in r²SCAN are one from form A to form B, in which 2 atoms move together, by 2.67 and 2.24 Å, with its saddle at 2.40 eV (2.12); one from form A to form A, in which 2 atoms move together, by 2.67 and 2.67 Å, at 2.41 eV (2.13); one from form A to form A, of 4.29 Å, at 2.41 eV (2.31); one from form A to form A, of 3.01 Å along c, at 2.42 eV (2.31). The potential's own energies, on structures that it relaxed and DFT didn't, give 2.31 eV. Taken as they stand, DFT's give a path in all three directions at 2.41 eV, which includes −0.02 eV for the cell's size, from structures that the potential relaxed and DFT didn't. That figure fails a check, so it may be far off, and doesn't count as a value. In the supercell the potential has 0.98 eV for the saddle that limits its own easiest path, and on the same structures, with no atom moved, a second potential, PET-OMat, has 0.95 eV."]}, "run_times": {"this_calculation": ["The learned potential PET-MAD, relaxations and nudged elastic bands for an interstitial's hops (73 atoms, at least 13 paths, minima and saddles relaxed again with 289 atoms): 60 min on 16 vCPUs (AMD EPYC).", "The learned potential PET-MAD, finite-difference Hessian to precondition DFT's steps, 5 runs (73 atoms): 47 to 65 s each on 4 vCPUs (AMD EPYC), summing to 4.7 min.", "r²SCAN single point, 10 runs (73 atoms, 75 k-points): 48 s to 3.3 min each on 16 vCPUs (AMD EPYC), summing to 17 min.", "Together these used 21 vCPU-hours."]}}